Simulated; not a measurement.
{"material": "Ag(111) on TaB(101) (CrB structure)", "family": "metal films on borides", "design": {"metal": "Ag(111)", "substrate": "TaB(101)"}, "interface": "Ag(111) on TaB(101) (CrB structure)", "metal_structure": "fcc", "model": "A clean film on a clean face, at 0 K. It is strained to a common cell with at least six of its atoms to a layer, and never to a smaller one or a multiple of that, even where the two lattices match, so it usually meets the face at many different sites. The work of adhesion is the work to part them, or twice the metal's surface energy if that is less. The contact angle follows from it by the Young–Dupré equation.", "method": "r²SCAN+rVV10 with PAW at 450 eV, in the DFT code. The learned potential PET-MAD searched for the face's reconstruction and the film's placing, and DFT relaxed the lowest that it found, with the ceramic's lower half held and the film's outer layers rigid. There is no dipole correction. Each material's crystal and surface energy, and an insulator's band edges, were calculated once beforehand, and aren't among this design's timed runs.", "check_against_measurements": {"summary": "The work of adhesion was compared with published wetting, mostly read at second hand (Samsonov 1973, Passerone 2006 and 2007, and others). Nearly all is of liquid drops, whose works were divided by 0.78, the median ratio of the liquids' measured tensions to the calculated surface energies. On 18 pairs, changes were 1.21 J/m² off, against 1.36 for predicting none. All 18 were calculated to wet fully, though 13 were measured at over 90°, perhaps on oxidised faces. Each value is then twice the metal's surface energy, whatever the substrate. With one disputed pair, Cu on TiB₂, the method is no better than predicting no change. The height is unchecked. Those pairs are all on TiB₂, ZrB₂ and HfB₂, so the other borides are unchecked, as are films of Sb, Bi and compounds.", "properties": {"work of adhesion": {"bar": "missed, with an error in a change of 1.21 J/m² where at most 0.45 was allowed, and 55% of signs right where 80% were needed", "least_change_taken_as_resolved": "1.3 J/m²"}}}, "work_of_adhesion_J_per_m2": 2.41, "work_to_part_J_per_m2": 2.41, "work_to_part_before_sides_relax_J_per_m2": 2.75, "work_to_part_by_PET_MAD_J_per_m2": 2.08, "given_back_as_sides_relax_J_per_m2": {"film": 0.27, "ceramic": 0.06}, "contact_angle_degrees": 19, "metal_surface_energy_J_per_m2": 1.24, "ceramic_surface_energy_mean_of_both_faces_J_per_m2": 3.74, "first_layer_above_highest_ceramic_atom_angstrom": 2.06, "first_layer_to_nearest_ceramic_atom": {"Ag–Ta": {"least_angstrom": 2.67, "mean_angstrom": 2.9, "film_atoms": 17, "film_atoms_near_the_least": 14, "near_means_within_angstrom": 0.35}, "Ag–B": {"least_angstrom": 2.29, "mean_angstrom": 2.76, "film_atoms": 17, "film_atoms_near_the_least": 8, "near_means_within_angstrom": 0.35}}, "in_the_top_angstrom_of_a_cell_of_the_bare_face": "4 B and 2 Ta", "area_angstrom2": 118.1, "film_principal_strains": [0.0351, -0.0669], "angle_as_laid_between_film_shortest_in_plane_bond_and_face_shortest_repeat_degrees": 9.8, "k_mesh": [3, 2, 1], "crystals": ["TaB is indexed in Cmcm, with a = 3.272 Å, b = 8.666 Å, c = 3.150 Å, as DFT relaxed it. It started from the Crystallography Open Database's entry 2310099, which PET-MAD relaxed first."], "structure_relaxed_by_PET_MAD": {"cell_angstrom": [[4.542, 8.666, 0.0], [-9.084, 8.666, 0.0], [0.0, 0.0, 28.327]], "elements": ["Ta", "Ta", "Ta", "Ta", "Ta", "Ta", "B", "B", "B", "B", "B", "B", "Ta", "Ta", "Ta", "Ta", "Ta", "Ta", "B", "B", "B", "B", "B", "B", "Ta", "Ta", "Ta", "B", "B", "B", "Ta", "Ta", "Ta", "B", "B", "B", "Ta", "Ta", "Ta", "Ta", "Ta", "Ta", "B", "B", "B", "B", "B", "B", "Ta", "Ta", "Ta", "Ta", "Ta", "Ta", "B", "B", "B", "B", "B", "B", "Ta", "Ta", "Ta", "Ta", "Ta", "Ta", "B", "B", "B", "B", "B", "B", "Ta", "Ta", "Ta", "Ta", "Ta", "Ta", "B", "B", "B", "B", "B", "B", "Ta", "Ta", "Ta", "Ta", "Ta", "Ta", "B", "B", "B", "B", "B", "B", "Ag", "Ag", "Ag", "Ag", "Ag", "Ag", "Ag", "Ag", "Ag", "Ag", "Ag", "Ag", "Ag", "Ag", "Ag", "Ag", "Ag", "Ag", "Ag", "Ag", "Ag", "Ag", "Ag", "Ag", "Ag", "Ag", "Ag", "Ag", "Ag", "Ag", "Ag", "Ag", "Ag", "Ag", "Ag", "Ag", "Ag", "Ag", "Ag", "Ag", "Ag", "Ag", "Ag", "Ag", "Ag", "Ag", "Ag", "Ag", "Ag", "Ag", "Ag", "Ag", "Ag", "Ag", "Ag", "Ag", "Ag", "Ag", "Ag", "Ag", "Ag", "Ag", "Ag", "Ag", "Ag", "Ag", "Ag", "Ag"], "positions_angstrom": [[-3.892, 14.273, 5.518], [0.65, 5.607, 5.518], [-3.892, 5.607, 5.518], [-6.163, 7.39, 5.521], [2.921, 7.39, 5.521], [-1.621, 7.39, 5.521], [-8.414, 8.063, 5.5], [0.67, 8.063, 5.5], [-3.872, 8.063, 5.5], [-1.601, 13.6, 5.5], [-6.143, 13.6, 5.5], [-1.601, 4.934, 5.5], [-2.706, 9.889, 6.586], [-7.248, 9.889, 6.586], [1.836, 9.889, 6.586], [-0.435, 11.776, 6.587], [-4.977, 11.776, 6.587], [-0.435, 3.11, 6.587], [-2.694, 12.409, 6.371], [1.848, 3.743, 6.371], [-2.694, 3.743, 6.371], [-0.422, 9.255, 6.371], [-4.965, 9.255, 6.371], [-0.422, 0.589, 6.371], [-3.816, 16.059, 7.738], [0.726, 7.393, 7.738], [-3.816, 7.393, 7.738], [-3.822, 13.532, 7.72], [0.72, 4.866, 7.72], [-3.822, 4.866, 7.72], [-1.546, 14.272, 7.738], [-6.088, 14.272, 7.738], [-1.546, 5.606, 7.738], [-6.093, 8.133, 7.721], [2.991, 8.133, 7.721], [-1.551, 8.133, 7.721], [-0.374, 9.928, 8.835], [-4.916, 9.928, 8.835], [-0.374, 1.262, 8.835], [-2.645, 11.738, 8.835], [-7.187, 11.738, 8.835], [-2.645, 3.072, 8.835], [-0.374, 12.478, 8.835], [-4.916, 12.478, 8.835], [-0.374, 3.812, 8.835], [-2.645, 9.188, 8.835], [-7.187, 9.188, 8.835], [1.897, 9.188, 8.835], [-3.756, 14.26, 10.011], [0.785, 5.592, 10.01], [-3.754, 5.596, 10.018], [-6.026, 7.41, 10.016], [3.058, 7.401, 10.013], [-1.483, 7.411, 10.015], [-8.296, 8.134, 10.017], [0.788, 8.134, 10.018], [-3.755, 8.139, 10.017], [-1.483, 13.53, 10.013], [-6.027, 13.529, 10.019], [-1.484, 4.869, 10.018], [-2.575, 9.943, 11.085], [-7.123, 9.944, 11.09], [1.966, 9.935, 11.089], [-0.299, 11.728, 11.092], [-4.847, 11.723, 11.081], [-0.31, 3.068, 11.092], [-2.57, 12.471, 11.111], [1.963, 3.798, 11.118], [-2.57, 3.803, 11.12], [-0.301, 9.197, 11.124], [-4.851, 9.204, 11.115], [-0.302, 0.524, 11.103], [-1.404, 14.24, 12.271], [-5.964, 14.226, 12.282], [-1.43, 5.598, 12.285], [-3.681, 16.089, 12.286], [0.85, 7.406, 12.278], [-3.693, 7.449, 12.285], [-5.955, 8.156, 12.358], [3.123, 8.112, 12.357], [-1.411, 8.154, 12.349], [-3.678, 13.532, 12.333], [0.853, 4.864, 12.352], [-3.684, 4.839, 12.315], [-0.225, 9.933, 13.377], [-4.78, 9.96, 13.35], [-0.244, 1.265, 13.313], [-2.512, 11.743, 13.35], [-7.055, 11.729, 13.36], [-2.487, 3.051, 13.361], [-0.223, 12.358, 13.322], [-4.761, 12.395, 13.261], [-0.216, 3.743, 13.326], [-2.5, 9.326, 13.293], [-7.029, 9.279, 13.31], [2.047, 9.254, 13.296], [-10.413, 21.231, 15.772], [-11.682, 23.499, 14.889], [-3.396, 17.404, 15.481], [-5.508, 15.726, 14.773], [-6.614, 18.171, 15.615], [-7.652, 20.673, 16.022], [-8.443, 22.949, 14.623], [-9.586, 25.356, 15.497], [-10.703, 28.054, 15.882], [-4.496, 20.089, 15.749], [-5.572, 22.526, 15.185], [-6.715, 25.113, 15.059], [-12.318, 18.959, 15.829], [-13.557, 21.548, 15.495], [-2.636, 22.306, 15.571], [-8.454, 16.108, 15.263], [-9.539, 18.558, 16.058], [-10.922, 19.129, 18.257], [-12.007, 21.674, 18.041], [-13.044, 24.144, 17.453], [-5.775, 13.497, 18.063], [-6.831, 16.019, 17.698], [-7.844, 18.56, 18.188], [-9.026, 21.18, 18.26], [-10.092, 23.614, 17.621], [-11.129, 26.135, 18.054], [-4.931, 18.043, 17.959], [-5.997, 20.654, 18.172], [-7.18, 23.161, 17.441], [-8.194, 25.656, 18.013], [-13.798, 19.581, 18.181], [-3.092, 20.124, 18.154], [-4.206, 22.688, 17.916], [-9.848, 16.518, 17.971], [-11.158, 17.424, 20.474], [-12.227, 19.973, 20.474], [-13.296, 22.522, 20.474], [-6.082, 11.817, 20.474], [-7.151, 14.366, 20.474], [-8.219, 16.914, 20.474], [-9.288, 19.463, 20.474], [-10.357, 22.012, 20.474], [-11.426, 24.561, 20.474], [-5.28, 16.405, 20.474], [-6.349, 18.954, 20.474], [-7.418, 21.502, 20.474], [-8.487, 24.051, 20.474], [-9.555, 26.6, 20.474], [-3.41, 18.444, 20.474], [-4.479, 20.993, 20.474], [-5.548, 23.542, 20.474], [-10.624, 20.483, 22.827], [-11.693, 23.032, 22.827], [-3.677, 16.914, 22.827], [-5.548, 14.875, 22.827], [-6.616, 17.424, 22.827], [-7.685, 19.973, 22.827], [-8.754, 22.522, 22.827], [-9.823, 25.071, 22.827], [-10.891, 27.62, 22.827], [-4.746, 19.463, 22.827], [-5.815, 22.012, 22.827], [-6.884, 24.561, 22.827], [-12.494, 18.444, 22.827], [-13.563, 20.993, 22.827], [-2.876, 21.502, 22.827], [-8.487, 15.385, 22.827], [-9.555, 17.934, 22.827]]}, "structure_relaxed_by_DFT": {"cell_angstrom": [[4.542, 8.666, 0.0], [-9.084, 8.666, 0.0], [0.0, 0.0, 28.327]], "elements": ["Ta", "Ta", "Ta", "Ta", "Ta", "Ta", "B", "B", "B", "B", "B", "B", "Ta", "Ta", "Ta", "Ta", "Ta", "Ta", "B", "B", "B", "B", "B", "B", "Ta", "Ta", "Ta", "B", "B", "B", "Ta", "Ta", "Ta", "B", "B", "B", "Ta", "Ta", "Ta", "Ta", "Ta", "Ta", "B", "B", "B", "B", "B", "B", "Ta", "Ta", "Ta", "Ta", "Ta", "Ta", "B", "B", "B", "B", "B", "B", "Ta", "Ta", "Ta", "Ta", "Ta", "Ta", "B", "B", "B", "B", "B", "B", "Ta", "Ta", "Ta", "Ta", "Ta", "Ta", "B", "B", "B", "B", "B", "B", "Ta", "Ta", "Ta", "Ta", "Ta", "Ta", "B", "B", "B", "B", "B", "B", "Ag", "Ag", "Ag", "Ag", "Ag", "Ag", "Ag", "Ag", "Ag", "Ag", "Ag", "Ag", "Ag", "Ag", "Ag", "Ag", "Ag", "Ag", "Ag", "Ag", "Ag", "Ag", "Ag", "Ag", "Ag", "Ag", "Ag", "Ag", "Ag", "Ag", "Ag", "Ag", "Ag", "Ag", "Ag", "Ag", "Ag", "Ag", "Ag", "Ag", "Ag", "Ag", "Ag", "Ag", "Ag", "Ag", "Ag", "Ag", "Ag", "Ag", "Ag", "Ag", "Ag", "Ag", "Ag", "Ag", "Ag", "Ag", "Ag", "Ag", "Ag", "Ag", "Ag", "Ag", "Ag", "Ag", "Ag", "Ag"], "positions_angstrom": [[-3.892, 14.273, 5.518], [0.65, 5.607, 5.518], [-3.892, 5.607, 5.518], [-6.163, 7.39, 5.521], [2.921, 7.39, 5.521], [-1.621, 7.39, 5.521], [-8.414, 8.063, 5.5], [0.67, 8.063, 5.5], [-3.872, 8.063, 5.5], [-1.601, 13.6, 5.5], [-6.143, 13.6, 5.5], [-1.601, 4.934, 5.5], [-2.706, 9.889, 6.586], [-7.248, 9.889, 6.586], [1.836, 9.889, 6.586], [-0.435, 11.776, 6.587], [-4.977, 11.776, 6.587], [-0.435, 3.11, 6.587], [-2.694, 12.409, 6.371], [1.848, 3.743, 6.371], [-2.694, 3.743, 6.371], [-0.422, 9.255, 6.371], [-4.965, 9.255, 6.371], [-0.422, 0.589, 6.371], [-3.816, 16.059, 7.738], [0.726, 7.393, 7.738], [-3.816, 7.393, 7.738], [-3.822, 13.532, 7.72], [0.72, 4.866, 7.72], [-3.822, 4.866, 7.72], [-1.546, 14.272, 7.738], [-6.088, 14.272, 7.738], [-1.546, 5.606, 7.738], [-6.093, 8.133, 7.721], [2.991, 8.133, 7.721], [-1.551, 8.133, 7.721], [-0.374, 9.928, 8.835], [-4.916, 9.928, 8.835], [-0.374, 1.262, 8.835], [-2.645, 11.738, 8.835], [-7.187, 11.738, 8.835], [-2.645, 3.072, 8.835], [-0.374, 12.478, 8.835], [-4.916, 12.478, 8.835], [-0.374, 3.812, 8.835], [-2.645, 9.188, 8.835], [-7.187, 9.188, 8.835], [1.897, 9.188, 8.835], [-3.75, 14.258, 10.012], [0.791, 5.59, 10.014], [-3.749, 5.597, 10.018], [-6.02, 7.41, 10.019], [3.062, 7.401, 10.015], [-1.479, 7.41, 10.017], [-8.296, 8.139, 10.019], [0.786, 8.139, 10.019], [-3.756, 8.15, 10.013], [-1.484, 13.521, 10.012], [-6.027, 13.52, 10.012], [-1.485, 4.86, 10.019], [-2.57, 9.946, 11.077], [-7.115, 9.938, 11.084], [1.97, 9.933, 11.079], [-0.296, 11.726, 11.086], [-4.846, 11.721, 11.067], [-0.304, 3.063, 11.083], [-2.562, 12.477, 11.098], [1.974, 3.797, 11.104], [-2.562, 3.808, 11.113], [-0.292, 9.192, 11.109], [-4.838, 9.202, 11.106], [-0.288, 0.523, 11.09], [-1.401, 14.241, 12.262], [-5.96, 14.218, 12.262], [-1.423, 5.588, 12.279], [-3.678, 16.086, 12.287], [0.852, 7.418, 12.274], [-3.69, 7.456, 12.268], [-5.952, 8.142, 12.377], [3.125, 8.1, 12.363], [-1.412, 8.149, 12.354], [-3.683, 13.538, 12.346], [0.856, 4.868, 12.358], [-3.674, 4.833, 12.311], [-0.215, 9.924, 13.351], [-4.774, 9.96, 13.332], [-0.236, 1.243, 13.297], [-2.511, 11.753, 13.33], [-7.048, 11.733, 13.344], [-2.476, 3.038, 13.338], [-0.22, 12.372, 13.326], [-4.761, 12.412, 13.259], [-0.209, 3.744, 13.322], [-2.499, 9.314, 13.297], [-7.031, 9.269, 13.314], [2.062, 9.236, 13.29], [-10.35, 21.178, 15.711], [-11.687, 23.419, 14.896], [-3.404, 17.343, 15.422], [-5.495, 15.651, 14.767], [-6.61, 18.139, 15.546], [-7.634, 20.632, 15.971], [-8.412, 22.928, 14.569], [-9.566, 25.288, 15.438], [-10.698, 27.956, 15.787], [-4.482, 20.059, 15.662], [-5.573, 22.488, 15.166], [-6.665, 25.062, 14.985], [-12.274, 18.894, 15.718], [-13.551, 21.46, 15.494], [-2.613, 22.243, 15.575], [-8.415, 16.032, 15.292], [-9.506, 18.495, 16.009], [-10.921, 19.138, 18.146], [-11.991, 21.672, 17.934], [-13.027, 24.158, 17.446], [-5.75, 13.508, 18.013], [-6.811, 16.028, 17.713], [-7.827, 18.575, 18.1], [-9.017, 21.182, 18.171], [-10.098, 23.627, 17.635], [-11.124, 26.154, 17.984], [-4.92, 18.066, 17.873], [-5.973, 20.676, 18.074], [-7.2, 23.171, 17.358], [-8.188, 25.668, 17.941], [-13.783, 19.586, 18.055], [-3.071, 20.15, 18.032], [-4.194, 22.713, 17.866], [-9.858, 16.514, 17.934], [-11.166, 17.424, 20.345], [-12.235, 19.973, 20.345], [-13.304, 22.522, 20.345], [-6.09, 11.816, 20.345], [-7.158, 14.365, 20.345], [-8.227, 16.914, 20.345], [-9.296, 19.463, 20.345], [-10.365, 22.012, 20.345], [-11.433, 24.561, 20.345], [-5.288, 16.404, 20.345], [-6.357, 18.953, 20.345], [-7.426, 21.502, 20.345], [-8.494, 24.051, 20.345], [-9.563, 26.6, 20.345], [-3.418, 18.443, 20.345], [-4.487, 20.992, 20.345], [-5.555, 23.541, 20.345], [-10.632, 20.482, 22.698], [-11.701, 23.031, 22.698], [-3.685, 16.914, 22.698], [-5.555, 14.875, 22.698], [-6.624, 17.424, 22.698], [-7.693, 19.973, 22.698], [-8.762, 22.522, 22.698], [-9.83, 25.07, 22.698], [-10.899, 27.619, 22.698], [-4.754, 19.463, 22.698], [-5.823, 22.012, 22.698], [-6.891, 24.561, 22.698], [-12.502, 18.443, 22.698], [-13.571, 20.992, 22.698], [-2.884, 21.502, 22.698], [-8.494, 15.385, 22.698], [-9.563, 17.934, 22.698]]}, "run_times": ["search of a film's placings with PET-MAD (164 atoms): 83 s on 16 vCPUs (AMD EPYC).", "r²SCAN+rVV10 relaxation of a slab, 5 runs (68 to 164 atoms): 54 to 706 s each on 16 vCPUs (AMD EPYC)."]}